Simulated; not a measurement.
{"formula": "Hf2MnCo2Al5", "space_group": "P4/mbm", "property": "orbital make-up of the electronic states", "method": {"name": "r²SCAN, with Löwdin's projections of the states", "program": "our DFT code", "known_error": "In our tests on 61 crystals, our DFT code and VASP agreed within 0.05 eV on a centre and 1 point on a share nine times in ten, but another choice of orbitals often changes a share by 10 to 60% of itself, and typically moves a centre by 0.1 eV, or by 0.3 for an early metal's d and 0.7 for a metal's p."}, "notes": ["Our DFT code projects the states on free atoms' orbitals, made orthogonal by Löwdin's method, and our own script averages over energy, so counts and shares are approximate.", "A shell's centre is the mean energy of the middle 80% of its filled states, over all its element's atoms, and its marks are the means around their 10% and 90% points. Its count includes its share of the bonds, so a formally empty shell has one too.", "Energies are from the Fermi level, and states are counted down to −12 eV, or −17 for Hf 5d and Al 3p. A shell may have gaps between its marks, so its centre is a mean and needn't be a level. Weight in a distant band can pull a mark far out, and the centre too.", "Densities of states are of both spins, and are converged to about 5%, except beside narrow peaks and in dips. Those at the Fermi level are averaged over about 0.1 eV, so beside a steep edge they take in its tail.", "The rest of the states lies in shells that aren't named, such as most elements' outer s, or in no orbital, as between the atoms. Most metals' empty p shells aren't projected on, so their neighbours' counts and shares take in part of that weight.", "These states are calculated without spin–orbit coupling, which would split Hf 5d.", "The remaining notes are on the crystal's structure and ground state.", "r²SCAN puts the magnetic metals Cr, Fe and Co too low in energy beside many of their compounds, so one that has been made can seem unstable, most of all where that element is among its competing phases.", "r²SCAN can give a metal moments that are too large, or that the real one lacks, and can choose the wrong order."], "structure": {"cell": {"a": 8.781, "c": 3.936}, "sites": [["Hf", "4g", 0.1765, 0.6765, 0], ["Mn", "2a", 0, 0, 0], ["Co", "4g", 0.3832, 0.8832, 0], ["Al", "2c", 0, 0.5, 0.5], ["Al", "8j", 0.0661, 0.2101, 0.5]], "relaxed_in": "r²SCAN", "starting_structure": "a calculated one from the Alexandria database"}, "values": {"filled_shells": {"Hf 5d": {"electrons_per_atom": 3.1, "centre_eV": -2.56, "lower_mark_eV": -5.8, "upper_mark_eV": -0.6}, "Mn 3d": {"electrons_per_atom": 5.7, "centre_eV": -2.88, "lower_mark_eV": -4.3, "upper_mark_eV": -0.9}, "Co 3d": {"electrons_per_atom": 8.0, "centre_eV": -1.89, "lower_mark_eV": -3.4, "upper_mark_eV": -0.9}, "Al 3p": {"electrons_per_atom": 2.4, "centre_eV": -3.69, "lower_mark_eV": -7.5, "upper_mark_eV": -0.9}}, "states_at_the_fermi_level_per_eV_per_atom": 0.44, "mean_states_per_eV_per_atom_in_ranges_from_the_fermi_level": {"−1.5 to 0 eV": 0.8, "−0.3 to 0 eV": 0.35, "0 to 0.3 eV": 0.44, "0 to 1.5 eV": 0.49}, "shares_at_the_fermi_level_percent": {"Co 3d": 24, "Mn 3d": 23, "Hf 5d": 23, "Al 3p": 21, "the rest": 9}, "states_at_the_fermi_level_per_eV_per_atom_of_its_element": {"Hf 5d": 0.5, "Mn 3d": 1.02, "Co 3d": 0.53, "Al 3p": 0.18}}, "ground_state": {"method": "r²SCAN", "program": "our DFT code", "energy_above_hull_meV_per_atom": 51, "magnetic_order": "antiferromagnetic"}, "notes_on_the_results": {"notes": ["Within 1.5 eV of the Fermi level the density of states, per eV and atom and averaged over about 0.1 eV, is highest (1.37) at −1.40 eV. Within 1.5 eV of the Fermi level it is lowest (0.27) at −0.35 eV."]}, "run_times": {"this_property": ["Our DFT code, r²SCAN single point with density of states (20 atoms, 144 k-points, 1,088-point k-mesh for the density of states, spin-polarised): 1.8 min on 16 vCPUs (Intel Xeon)."]}}